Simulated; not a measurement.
{"formula": "CsBa2Nb3O10", "space_group": "P4/mmm", "property": "elastic stiffness", "method": {"name": "r²SCAN, from the stresses under strains of about 1% with the atoms relaxed, at 0 K", "program": "dft", "known_error": "In our tests of r²SCAN on semiconductors and insulators without moments, the bulk modulus was typically 6% from the measured one (167 crystals), and the shear modulus 4%, mostly too high (57)."}, "notes": ["The constants are the independent ones, in Voigt's notation, with x along a and y in the plane of a and b.", "The first three moduli are a polycrystal's, as Hill's means of Reuss's and Voigt's bounds, and they give the sound speeds and the Debye temperature. The hydrostatic bulk modulus is a single crystal's, in the limit of zero pressure. The minimum conductivity is Cahill's estimate of what vibrations alone would carry in the same solid fully disordered, at high temperature, and isn't the crystal's.", "An elastically stable crystal can still have unstable vibrations.", "The remaining notes are on the crystal's structure and ground state.", "The gap in r²SCAN is typically 20 to 30% too narrow, by our tests."], "caution": "Some of these results are doubtful; see the notes after them.", "structure": {"cell": {"a": 3.977, "c": 15.78}, "sites": [["Cs", "1a", 0, 0, 0], ["Ba", "2g", 0, 0, 0.3566], ["Nb", "1d", 0.5, 0.5, 0.5], ["Nb", "2h", 0.5, 0.5, 0.2101], ["O", "2e", 0, 0.5, 0.5], ["O", "2h", 0.5, 0.5, 0.0991], ["O", "2h", 0.5, 0.5, 0.3755], ["O", "4i", 0, 0.5, 0.2349]], "relaxed_in": "r²SCAN", "starting_structure": "a measured one from the Crystallography Open Database"}, "values": {"bulk_modulus_GPa": 94.9, "shear_modulus_GPa": 50.7, "young_modulus_GPa": 129, "poisson_ratio": 0.27, "elastically_stable": true, "elastic_constants_GPa": {"C11": 267, "C12": 53.6, "C13": 59.1, "C33": 89.5, "C44": 31.0, "C66": 79.5}, "density_g_per_cm3": 5.63, "hydrostatic_bulk_modulus_GPa": 82.5, "bulk_modulus_bounds_GPa": [82.5, 107], "shear_modulus_bounds_GPa": [43.1, 58.3], "universal_anisotropy_index": 2.1, "bulk_over_shear_modulus": 1.87, "young_moduli_along_x_y_z_GPa": [227, 227, 67.7], "linear_compressibilities_along_x_y_z_per_TPa": [1.4, 1.4, 9.32], "longitudinal_sound_speed_km_per_s": 5.37, "transverse_sound_speed_km_per_s": 3.0, "mean_sound_speed_km_per_s": 3.34, "debye_temperature_K": 398, "minimum_lattice_thermal_conductivity_W_per_m_K": 1.0}, "ground_state": {"method": "r²SCAN", "program": "dft", "energy_above_hull_meV_per_atom": 0, "magnetic_order": "none"}, "notes_on_the_results": {"notes": ["The crystal is so anisotropic that its polycrystal's shear modulus, and what follows from that, is only a rough guide."]}, "run_times": {"this_property": ["r²SCAN relaxation in a fixed cell for the elastic constants, 4 runs (16 atoms, 72 k-points): from 11 s (5 steps) to 16 s (6 steps) on 16 vCPUs (AMD EPYC), summing to 56 s.", "r²SCAN relaxation in a fixed cell for the elastic constants (16 atoms, 72 k-points, 3 steps): 22 s on 4 vCPUs (AMD EPYC).", "Together these used 16 vCPU-minutes."]}}